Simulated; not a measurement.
{"formula": "KNiGa2(PO4)3·2H2O", "space_group": "C2/c", "property": "electric field gradients and quadrupole couplings", "method": {"name": "r²SCAN+U (U = 2.4 eV on Ni)", "program": "our DFT code", "known_error": "In our tests on 74 crystals, none a known magnet or with a U, 83 quadrupole couplings lay typically 10% from the measured ones, but small ones can be far off, and in four salts with nearly degenerate d orbitals Fe's Mössbauer splittings were mostly 1.6 to 3 times too large."}, "notes": ["The gradients are for atoms at rest. Vzz is the tensor's principal value of largest size. A coupling is the size of eQVzz/h, for the isotope's tabulated quadrupole moment Q (Stone, IAEA, INDC(NDS)-0833, 2021). A site's number counts its element's sites in the structure's order.", "The gradient at Ni is less sure than the known error says. In our repeats of gradients over 0.3 × 10²¹ V/m² that passed our other checks, our DFT code's and VASP's sizes differed by over a quarter at 17 of 48 sites of Ni and 12 of 44 of Ir, against 4% of all others.", "The gradients are those of the magnetic state, whose order, uneven filling of the orbitals or slight distortion can give a site a gradient or an asymmetry that the structure's symmetry forbids. Where it makes a site's atoms differ, the largest is given. An NQR line leaves out the hyperfine field of that order, which would split it.", "Our tests had no ²H. Where water or a CH₃, NH₃ or NH₄ group turns, a measured coupling is an average, and can be far smaller.", "The remaining notes are on the crystal's structure and ground state.", "In our tests on oxides of divalent Mn or Ni, the gap in r²SCAN with a U was mostly too narrow, by up to 1.8 eV.", "r²SCAN+U can choose the wrong magnetic order, or give one to a crystal that really has none."], "caution": "Some of these results are doubtful; see the notes after them.", "structure": {"cell": {"a": 13.237, "b": 10.138, "c": 8.839, "beta": 107.56}, "sites": [["K", "4e", 0, 0.1356, 0.25], ["Ni", "4e", 0, 0.7748, 0.25], ["Ga", "8f", 0.172, 0.4248, 0.5687], ["H", "8f", 0.1403, 0.2763, 0.0462], ["H", "8f", 0.1436, 0.128, 0.9975], ["P", "4e", 0, 0.5014, 0.25], ["P", "8f", 0.2095, 0.1265, 0.6806], ["O", "8f", 0.0576, 0.4086, 0.3852], ["O", "8f", 0.0737, 0.4007, 0.7004], ["O", "8f", 0.099, 0.1005, 0.6905], ["O", "8f", 0.0966, 0.2037, 0.9878], ["O", "8f", 0.2049, 0.4098, 0.1606], ["O", "8f", 0.2243, 0.0426, 0.5433], ["O", "8f", 0.2372, 0.2716, 0.6591]], "relaxed_in": "r²SCAN+U (U = 2.4 eV on Ni)", "starting_structure": "a measured one from the Crystallography Open Database"}, "values": {"sites": {"K": {"Vzz_1e21_V_per_m2": 1.91, "asymmetry": 0.32, "isotope": "39K", "quadrupole_coupling_size_MHz": 2.79, "highest_NQR_line_MHz": 1.42}, "Ni": {"Vzz_1e21_V_per_m2": 1.27, "asymmetry": 0.51, "isotope": "61Ni", "quadrupole_coupling_size_MHz": 4.96, "highest_NQR_line_MHz": 2.58}, "Ga": {"Vzz_1e21_V_per_m2": -1.99, "asymmetry": 0.57, "Vzz_axis": "at 34° to its shortest bond (to O)", "isotope": "69Ga", "quadrupole_coupling_size_MHz": 8.23, "highest_NQR_line_MHz": 4.33}, "H1": {"Vzz_1e21_V_per_m2": 3.38, "asymmetry": 0.13, "isotope": "2H", "quadrupole_coupling_size_MHz": 0.234, "highest_NQR_line_MHz": 0.183}, "H2": {"Vzz_1e21_V_per_m2": 3.67, "asymmetry": 0.11, "isotope": "2H", "quadrupole_coupling_size_MHz": 0.254, "highest_NQR_line_MHz": 0.197}, "P1": {"Vzz_1e21_V_per_m2": 0.37, "asymmetry": 0.44}, "P2": {"Vzz_1e21_V_per_m2": -2.35, "asymmetry": 0.41}, "O1": {"Vzz_1e21_V_per_m2": 10.7, "asymmetry": 0.41, "isotope": "17O", "quadrupole_coupling_size_MHz": 6.62, "highest_NQR_line_MHz": 1.93}, "O2": {"Vzz_1e21_V_per_m2": 8.79, "asymmetry": 0.73, "isotope": "17O", "quadrupole_coupling_size_MHz": 5.44, "highest_NQR_line_MHz": 1.5}, "O3": {"Vzz_1e21_V_per_m2": 9.14, "asymmetry": 0.44, "isotope": "17O", "quadrupole_coupling_size_MHz": 5.66, "highest_NQR_line_MHz": 1.64}, "O4": {"Vzz_1e21_V_per_m2": -13.4, "asymmetry": 0.75, "isotope": "17O", "quadrupole_coupling_size_MHz": 8.3, "highest_NQR_line_MHz": 2.29}, "O5": {"Vzz_1e21_V_per_m2": 10.1, "asymmetry": 0.81, "isotope": "17O", "quadrupole_coupling_size_MHz": 6.27, "highest_NQR_line_MHz": 1.71}, "O6": {"Vzz_1e21_V_per_m2": 9.18, "asymmetry": 0.48, "isotope": "17O", "quadrupole_coupling_size_MHz": 5.68, "highest_NQR_line_MHz": 1.64}, "O7": {"Vzz_1e21_V_per_m2": 11.3, "asymmetry": 0.42, "isotope": "17O", "quadrupole_coupling_size_MHz": 6.98, "highest_NQR_line_MHz": 2.03}}}, "ground_state": {"method": "r²SCAN+U", "program": "our DFT code", "energy_above_hull_meV_per_atom": 0, "magnetic_order": "ferromagnetic", "kind_of_order_is_decided_in_this_method": false}, "notes_on_the_results": {"notes": ["By Löwdin's projections, Ga's p orbital along the axis of Vzz holds 0.40 electrons, and the two across it 0.41 each on average. These counts move charge from anions to cations, so they compare only between sites with like neighbours, and to about 0.03 electron. In our tests an imbalance of under 0.2 electron followed the gradient poorly.", "Where the asymmetry is near 1, Vzz's sign and axis say little.", "The remaining notes are on the crystal's structure and ground state.", "The magnetic order is undecided, since the lowest states are too close to rank with confidence.", "The gap depends on the order: in r²SCAN+U and on the same k-points, another state, with opposed spins and no net moment, has a gap that is 0.06 eV wider."]}, "run_times": {"this_property": ["Our DFT code, r²SCAN+U single point with electric field gradients (50 atoms, 84 k-points, spin-polarised): 1.9 min on 16 vCPUs (AMD EPYC).", "Our DFT code, r²SCAN+U single point (50 atoms, 84 k-points, spin-polarised): 2.1 min on 16 vCPUs (AMD EPYC).", "Together these used 63 vCPU-minutes."]}}